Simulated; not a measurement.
{"conductor": "Al (fcc)", "boundary": "Σ17 (334)[1-10] symmetric tilt boundary", "disorientation_deg": 61.9, "series": ["The resistance of grain boundaries in Al (fcc): symmetric tilt about [1-10]", "The resistance of the Σ17 (334)[1-10] symmetric tilt boundary in cubic conductors"], "method": "Landauer transmission at zero bias between two semi-infinite perfect crystals, from plane-wave PAW DFT in our DFT code, in r²SCAN, PBEsol and LAK (the meta-GGA of Lebeda, Aschebrock and Kümmel), all on one structure. The junction's potential comes from a slab of 146 atoms, with about 15 Å or more of each crystal, k-points that span 38 Å or more, a Gaussian smearing of 0.1 eV and no search for lower electronic states. Each crystal's potential comes from a bulk run of its own. The plane waves fade out smoothly around 300 eV in r²SCAN, 300 eV in PBEsol and 570 eV in LAK. The conductance per area, G, is averaged over the electrons' energies at 300 K, with the atoms at rest, and is summed over 523 inequivalent k-points in r²SCAN, which the program refined. With G₁ and G₂ the perfect crystals' ballistic conductances, the specific resistance is 1/G − (1/G₁ + 1/G₂)/2, a formula that takes the arriving electrons' directions to be randomised. 1 fΩ m² is 10⁻¹⁵ Ω m². In r²SCAN, PBEsol and LAK we left out the program's second self-consistent run, at 300 K and on refined k-points.", "structure_found_by": "The clean boundary is flat, ordered and at 0 K. 944 trials on interatomic potentials, ranked by the learned potential PET-MAD, proposed its forms. r²SCAN relaxed the best in a periodic bicrystal, whose boundaries are about 14 Å apart, and this is the lowest that ended soundly, or the simplest that ties with it. It was then set between two perfect crystals at r²SCAN's lattice, which were held at the offset of that bicrystal's grains, and r²SCAN relaxed the 20 Å between them again, in a slab with about 7 Å or more of each.", "tests": "On 15 ordered grain boundaries in 11 conductors, 25 Å of each crystal in the slab changed the resistance by at most 0.5%. Relaxing a region about 10 Å thicker around each of those boundaries changed its resistance by at most 2%. As a second code, SIESTA with TBtrans repeated 200 of our smaller ordered boundaries in PBEsol, on the same structures and by the same formula. Of those, 95 had a guest, and 183 were drawn at random. It gave no result on 2 more. Our DFT code's whole resistance differed from SIESTA's by a median 1.3%, and by at most 20%.", "lab_check": "This method missed its lab check. As a share of what measured polycrystals show for each boundary crossed, which is itself uncertain by up to twofold, the median resistance of clean coincidence boundaries was about 90% in Al, 20% in Cu and 20% in Ni. Against less certain measurements it was about 50% in Au and 80% in Mo. Aluminium's coherent twin resisted 9 times as much as in its one measurement, in each of two programs. Earlier studies by this method missed too, as real boundaries in bulk metals resisted more than the calculated ones.", "results": {"r²SCAN": {"specific_resistance_fOhm_m2": 0.329, "conductance_per_fOhm_m2": 0.9582, "perfect_crystal's_ballistic_conductance_per_fOhm_m2": 1.4, "percent_of_channels_reflected": 31.5, "program's_estimate_of_the_k_sum's_error_in_the_conductance_percent": 0.7}, "PBEsol": {"specific_resistance_fOhm_m2": 0.279, "conductance_per_fOhm_m2": 1.045, "perfect_crystal's_ballistic_conductance_per_fOhm_m2": 1.47, "percent_of_channels_reflected": 29.1, "program's_estimate_of_the_k_sum's_error_in_the_conductance_percent": 0.7}, "LAK": {"specific_resistance_fOhm_m2": 0.343, "conductance_per_fOhm_m2": 0.9325, "perfect_crystal's_ballistic_conductance_per_fOhm_m2": 1.37, "percent_of_channels_reflected": 32.0, "program's_estimate_of_the_k_sum's_error_in_the_conductance_percent": 0.7}}, "range_across_methods_as_percent_of_their_mean": 20.2, "resistivity_that_one_such_boundary_across_a_line_every_10_nm_would_add_uOhm_cm": {"r²SCAN": 3.29, "PBEsol": 2.79, "LAK": 3.43}, "copper_calculated_likewise": {"boundary": "Σ17 (334)[1-10] symmetric tilt boundary", "specific_resistance_fOhm_m2": {"r²SCAN": 0.111, "PBEsol": 0.112, "LAK": 0.114}, "this_boundary's_over_that": {"r²SCAN": 3.0, "PBEsol": 2.5, "LAK": 3.0}}, "the_boundary": {"about": "In r²SCAN, for the clean boundary in the periodic bicrystal. A bond joins atoms within 3.41 Å. An atom is disturbed if its neighbours lie, as a root mean square, over a tenth of the shortest bond from their places in either grain.", "lattice_constants_A": [3.995, 3.995, 3.995], "energy_J_m2": 0.509, "excess_volume_A3_per_A2": 0.31, "repeat's_area_A2": 46.5, "the_boundary's_plane_is": "a glide plane", "disturbed_atoms_per_nm2": 30.1, "net_bonds_missing_per_nm2": 8.6, "shortest_distances_A": {"bicrystal": {"Al–Al": 2.68}, "bulk": {"Al–Al": 2.82}}}, "its_electrons": {"method": "r²SCAN", "percent_reflected_at_0.15_eV_below_the_Fermi_level_at_it_and_0.15_eV_above": [31, 32, 31]}, "structure": {"repeat_in_the_plane_A": [[2.8246, 0.0, 0.0], [0.0, 16.4704, 0.0]], "lower_crystal": {"fills_the_heights_below_A": 3.924, "vectors_A": [[-2.8246, 0.0, 0.0], [0.0, -16.4704, 0.0], [1.4123, -2.4221, 0.3425]], "atoms_A": [["Al", 2.118, 13.564, 6.835]]}, "atoms_between_A": [["Al", 2.118, 0.003, 4.095], ["Al", 0.706, 14.054, 4.45], ["Al", 2.118, 11.632, 4.795], ["Al", 0.706, 9.214, 5.133], ["Al", 2.118, 6.792, 5.465], ["Al", 0.706, 4.36, 5.82], ["Al", 2.118, 1.942, 6.166], ["Al", 0.706, 15.996, 6.492], ["Al", 2.118, 13.566, 6.852], ["Al", 0.706, 11.141, 7.216], ["Al", 2.118, 8.728, 7.535], ["Al", 0.706, 6.308, 7.865], ["Al", 2.118, 3.871, 8.23], ["Al", 0.706, 1.457, 8.575], ["Al", 2.118, 15.528, 8.868], ["Al", 0.706, 13.072, 9.242], ["Al", 2.118, 10.638, 9.648], ["Al", 0.706, 8.259, 9.931], ["Al", 2.118, 5.817, 10.224], ["Al", 0.706, 3.363, 10.656], ["Al", 2.118, 1.021, 11.029], ["Al", 0.706, 15.054, 11.195], ["Al", 2.118, 12.561, 11.654], ["Al", 0.706, 10.252, 12.218], ["Al", 2.118, 7.818, 12.289], ["Al", 0.706, 5.286, 12.543], ["Al", 2.118, 2.986, 13.358], ["Al", 0.706, 0.518, 13.407], ["Al", 2.118, 14.552, 13.457], ["Al", 2.118, 6.317, 14.569], ["Al", 0.706, 8.753, 14.618], ["Al", 2.118, 11.221, 14.668], ["Al", 0.706, 13.521, 15.482], ["Al", 2.118, 16.053, 15.737], ["Al", 0.706, 2.017, 15.807], ["Al", 2.118, 4.326, 16.371], ["Al", 0.706, 6.818, 16.83], ["Al", 2.118, 9.256, 16.996], ["Al", 0.706, 11.598, 17.369], ["Al", 2.118, 14.052, 17.802], ["Al", 0.706, 0.024, 18.094], ["Al", 2.118, 2.402, 18.377], ["Al", 0.706, 4.837, 18.783], ["Al", 2.118, 7.292, 19.158], ["Al", 0.706, 9.692, 19.45], ["Al", 2.118, 12.106, 19.796], ["Al", 0.706, 14.543, 20.16], ["Al", 2.118, 0.492, 20.49], ["Al", 0.706, 2.906, 20.81], ["Al", 2.118, 5.331, 21.173], ["Al", 0.706, 7.761, 21.534], ["Al", 2.118, 10.177, 21.859], ["Al", 0.706, 12.595, 22.205], ["Al", 2.118, 15.027, 22.56], ["Al", 0.706, 0.979, 22.892], ["Al", 2.118, 3.396, 23.231], ["Al", 0.706, 5.818, 23.575], ["Al", 2.118, 8.238, 23.93]], "upper_crystal": {"fills_the_heights_above_A": 24.102, "vectors_A": [[2.8246, 0.0, 0.0], [0.0, 16.4704, 0.0], [-1.4123, 2.4221, 0.3425]], "atoms_A": [["Al", 0.706, 2.907, 20.848]]}}, "run_times": ["r²SCAN relaxation between two leads, in our DFT code (98 atoms): 28 s on 32 vCPUs (Intel Xeon).", "r²SCAN transmission in our DFT code (146 atoms): 355 s on 32 vCPUs (AMD EPYC).", "PBEsol transmission in our DFT code (146 atoms): 1,086 s on 32 vCPUs (Intel Xeon).", "LAK transmission in our DFT code (146 atoms): 694 s on 32 vCPUs (AMD EPYC)."]}